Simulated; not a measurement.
{"series": "Si3H8* → SiH3SiH2* + SiH3* on PtSi(011)", "what_changes": "the layer that covers the face", "about": "These values are gathered from the members' own records, and the series may have further members that aren't given here. A pair of members is compared in the methods that have both. The methods disagree on it if two put it in opposite orders, each by more than any stated margin, and it's otherwise too close to tell if one is within that margin. Signs are counted likewise. A percentage is null where the mean size is within the margin. Agreement between methods doesn't show that they're right.", "quantities": [{"quantity": "the top above the free molecule, in eV", "methods_and_checks": ["Plane-wave PAW DFT. rev-vdW-DF2 made the structures and vibrations, from starts that learned potentials proposed, and r²SCAN+rVV10, optB88-vdW and RPBE are single points on those structures. optB88-vdW is close kin to rev-vdW-DF2, so their agreement shows little. RPBE has no dispersion, so it binds large fragments too weakly, to the slab and to each other. A star marks what is adsorbed. Energies are electronic, with no zero-point energy unless they say so. PET-MAD ran with D3 dispersion. A covered cell keeps its whole layer, and no barrier to getting through that is counted. Against 15 barriers of small molecules on Ru, Rh, Ir and NiAl, derived from measurements (three are those of functionals that match molecular beams, one of them RPBE), the mean absolute error was 0.41 eV (46% of the mean size) in rev-vdW-DF2, 0.50 (55%) in r²SCAN+rVV10, 0.35 (39%) in optB88-vdW and 0.16 (18%) in RPBE. On average rev-vdW-DF2 put the 7 from the gas 0.56 eV (77%) too low, the 5 splittings on the surface 0.29 eV (31%) too low and the 3 recombinations 0.28 eV (22%) too high. In rev-vdW-DF2, 29 differences between them of over 0.2 eV (0.87 on average) were 58% off, and 86% had the right sign. So rev-vdW-DF2 missed our pass mark (0.2 eV and 25%, with differences under 50% off and 85% right in sign). RPBE met it. Trends between faces are barely tested. No measured case had a halogen, a precursor or a large ligand, or was on Mo or a silicide. That check is of clean faces. Among spectators only two values were checked, water's binding among O on Ru and CO's barrier to burning among O on Rh (with 0.44 of a layer, against the measured 0.5), and the mean absolute error was 0.18 eV (20% of the mean size) in rev-vdW-DF2, 0.33 (37%) in r²SCAN+rVV10, 0.18 (21%) in optB88-vdW and 0.27 (30%) in RPBE. These are too few for a pass."], "members": [{"member": "none", "rev-vdW-DF2": 0.11, "r²SCAN+rVV10": 0.02, "optB88-vdW": 0.09, "RPBE": 1.15}, {"member": "CH2CHCH2*, 6 in the cell, or 3.8 a nm²", "note": "Its own record lists doubts. ", "rev-vdW-DF2": 1.75, "r²SCAN+rVV10": 1.96, "optB88-vdW": 1.54, "RPBE": 3.1}, {"member": "CH3*, 6 in the cell, or 3.8 a nm²", "rev-vdW-DF2": 0.07, "r²SCAN+rVV10": -0.01, "optB88-vdW": 0.01, "RPBE": 1.26}, {"member": "PF3*, 7 in the cell, or 4.4 a nm²", "note": "On the lowest proposed path DFT couldn't converge this step's saddle, so the barrier is only an estimate, which may be too high or too low. Its own record lists doubts. ", "r²SCAN+rVV10": -0.84, "optB88-vdW": -0.78, "RPBE": 0.77}, {"member": "F*, 8 in the cell, or 5.1 a nm²", "note": "Its own record lists doubts. ", "rev-vdW-DF2": 2.93, "r²SCAN+rVV10": 3.17, "optB88-vdW": 2.68, "RPBE": 4.05}, {"member": "Cl*, 10 in the cell, or 6.3 a nm²", "note": "Its own record lists doubts.", "rev-vdW-DF2": 1.47, "r²SCAN+rVV10": 1.6, "optB88-vdW": 1.42, "RPBE": 3.15}, {"member": "Si*, 25 in the cell, or 15.8 a nm²", "note": "Its own record lists doubts.", "rev-vdW-DF2": 0.44, "r²SCAN+rVV10": 0.59, "optB88-vdW": 0.37, "RPBE": 1.47}]}]}